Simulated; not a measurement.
{"formula": "Zn2TeSe", "space_group": "P3m1", "property": "point defect", "of": {"defect": "N on Se's site"}, "method": {"name": "r²SCAN+rVV10 supercell at one k-point, searched from several starting structures in PBEsol, corrected for its size, and set against HSE06's band edges", "program": "VASP 6.6.1, with our DFT code for the band edges and the permittivity, and pydefect 0.10.1 for the correction", "known_error": "Twenty-four acceptors' levels were 0.26 eV from measured ones on average, and mostly too deep; formation energies were 0.5 eV off for Schottky and Frenkel pairs, nearly all in halides, and a like calculation of neutral oxygen vacancies was 0.8 eV off."}, "notes": ["Charges from +1 to −1 were calculated, in a supercell of 48 atoms whose images lie 10.7 Å apart. There, at one mean-value k-point, away from Γ, VASP relaxed ten defect structures with PBEsol, and then, with r²SCAN+rVV10, the best at each charge that the defect held. A relaxation stops, often at its first step in the second functional, once it is predicted to gain under 4 meV more in the first or 8 meV in the second, and that gain is counted. One that runs out of steps may have up to 50 meV left. The size correction (after Kumagai and Oba) uses a static permittivity of 9.7 to 10.1 by axis.", "N₂ is taken as no richer than at 1000 K and 1 bar, and all else is at 0 K.", "Only the nearest neighbours are listed, so longer bonds may be left out.", "The remaining notes are on the crystal's structure and ground state.", "Without spin–orbit coupling, a narrow gap in r²SCAN+rVV10 of a compound of Sb, Te, Hg or Tl can be too wide as well as too narrow.", "With spin–orbit coupling a gap in r²SCAN+rVV10 is usually too narrow, so it needn't be nearer the real one than the gap without."], "caution": "Some of these results are doubtful; see the notes after them.", "values": {"host_band_gap_eV": 1.5, "stable_charges": [0, -1], "transition_levels": [{"charges": "0/-1", "above_valence_band_eV": 0.08, "below_conduction_band_eV": 1.42, "kind": "shallow acceptor"}], "formation_energy_with_fermi_level_at_valence_band_top_eV": {"0": 2.33, "-1": 2.41}, "formation_energy_with_fermi_level_in_mid_gap_eV": 1.66, "growth_for_these_energies": {"favours_the_defect": "most", "chemical_potentials_from_elements_at_0_K_eV": {"N": -1.03, "Se": -1.66}, "in_equilibrium_with": ["the phases into which the crystal would decompose, in its place", "N₂ gas at 1000 K and 1 bar", "elemental Zn", "solid ZnSe from the Materials Project"]}}, "structure": {"cell": {"a": 4.139, "c": 6.809}, "sites": [["Zn", "1a", 0, 0, 0], ["Zn", "1b", "1/3", "2/3", 0.4679], ["Te", "1a", 0, 0, 0.613], ["Se", "1b", "1/3", "2/3", 0.1092]], "relaxed_in": "r²SCAN+rVV10", "starting_structure": "a calculated one from the Alexandria database"}, "ground_state": {"method": "r²SCAN+rVV10", "program": "our DFT code", "energy_above_hull_meV_per_atom": 36, "magnetic_order": "none"}, "notes_on_the_results": {"notes": ["Aligned by the mean electrostatic potential, HSE06's valence-band top lies 0.26 eV below r²SCAN+rVV10's, and its conduction-band bottom 0.25 eV above r²SCAN+rVV10's, whose gap is 0.99 eV with the supercell's settings. These values leave out spin–orbit coupling, which narrows the ground state's gap by 0.26 eV. Unless it is said below, a deep level stays put while those edges move, so its depth changes by that edge's shift.", "The level (0/−1) is shallow: no deeper state of its hole was found by a search that began in PBEsol, and a hydrogen-like model with a calculated band mass of 0.56 free-electron masses binds it by roughly 0.079 eV.", "At a charge of −1, it has 4 Zn at 1.99 Å, where Se had 4 Zn at 2.44 to 2.50 Å.", "These energies put the crystal 36 meV per atom above its competing phases of other formulas, so it is taken as level with them, which narrows the chemical potentials' range or fixes them.", "With the Fermi level at the valence-band top, the formation energy is 3.88 eV at a charge of +1. By these runs that charge is never stable, and in a larger cell the defect may not keep it.", "The remaining notes are on the crystal's structure and ground state.", "Another structure of this formula, one from Alexandria in space group I-42d, lies 22 meV per atom below the crystal."]}, "run_times": {"this_property": ["Our DFT code, r²SCAN single point, 2 runs (4 atoms): 5 s (144 k-points) and 7 s (450 k-points) on 4 vCPUs (AMD EPYC).", "Our DFT code, r²SCAN single point with band energies, 2 runs (4 atoms, 144 k-points): 5 s (bands at 4 k-points) and 9 s (bands at 82 k-points) on 4 vCPUs (AMD EPYC).", "Our DFT code, HSE06 single point (4 atoms, 196 k-points): 19 s on 16 vCPUs (AMD EPYC).", "Our DFT code, r²SCAN single point with band energies (4 atoms, 240 k-points, bands at 4 k-points): 5 s on 4 vCPUs (AMD EPYC).", "Our DFT code, r²SCAN DFPT Γ-point phonons, permittivity and Born charges with their ground state (4 atoms, 288 k-points, 972-point k-mesh for the density and further k-points of its own for the field's response): 25 s on 16 vCPUs (AMD EPYC).", "pydefect, finite-size charge corrections, 9 runs: 2 s each on 4 vCPUs (AMD EPYC), summing to 18 s.", "Its runs, timed or not, include those on the perfect crystal, and any on an element, but not those behind its hull of competing phases."]}}